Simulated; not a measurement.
{"formula": "CeFe4P12", "space_group": "Im-3", "property": "relaxed structure and ground state", "method": {"name": "BLYP", "program": "dft", "in_general": "The crystal is relaxed with density functional theory in a plane-wave PAW code, using BLYP, a GGA functional, with spin. DFT starts from a learned potential's guess (PET-MAD or PET-OMat) where that lies near the starting structure, and from the starting structure too where the guess goes far. A few collinear magnetic orders are tried wherever a moment survives, and the relaxation keeps the starting symmetry unless such an order lowers it. All this is at 0 K, for perfectly ordered crystals, without zero-point energy, spin–orbit coupling, a Hubbard U or long-range dispersion forces."}, "notes": ["Ce's 4f electrons are in the valence. Functionals often place such levels poorly, and we haven't tested BLYP on them."], "values": {"volume_Å3_per_atom": 14.82, "density_g_per_cm3": 4.84, "formation_energy_eV_per_atom": -0.484, "band_gap_eV": 0.37, "least_direct_gap_eV": 0.39, "magnetic_order": "none"}, "structure": {"cell": {"a": 7.958}, "sites": [["Ce", "2a", 0, 0, 0], ["Fe", "8c", 0.25, 0.25, 0.25], ["P", "24g", 0, 0.1498, 0.3503]], "relaxed_in": "BLYP", "starting_structure": "a calculated one from the Materials Project", "before_relaxation": {"space_group": "Im-3", "cell": {"a": 7.751}, "sites": [["Ce", "2a", 0, 0, 0], ["Fe", "8c", 0.25, 0.25, 0.25], ["P", "24g", 0, 0.1509, 0.3515]]}}, "notes_on_the_results": {"notes": ["Relaxed CeFe₄P₁₂: space group Im-3, 17 atoms in the primitive cell, 14.82 Å³ per atom, 4.84 g/cm³", "Neighbours: Ce has 12 P at 3.03 Å and 8 Fe at 3.45 Å [distorted CeP₁₂ icosahedron]. Fe has 6 P at 2.29 Å and 2 Ce at 3.45 Å [FeP₆ octahedron, angles 83 to 97°]. P has 2 Fe at 2.29 Å, 2 P at 2.38 Å and 1 Ce at 3.03 Å. The shortest Fe–Fe distance is 3.98 Å.", "Formation energy: −0.484 eV per atom, from fcc Ce (space group Fm-3m), ferromagnetic bcc Fe (space group Im-3m) and black P (space group Cmce; measured enthalpies usually start from red P or else from white P, which lies higher).", "Magnetism: no moments. No lower state came from starting with parallel or opposed spins.", "Band gap (BLYP): 0.37 eV, indirect, from Γ to a point near k = (0.42, 0, 0.27). The least direct gap is 0.39 eV, at Γ. Here k is in the reciprocal axes of the conventional cell."]}, "run_times": {"this_calculation": ["BLYP single point, 11 runs: from 3 s (17 atoms, 4×4×4 k-mesh, light settings) to 93 s (34 atoms, 54 k-points, spin-polarised, light settings) on 4 vCPUs (Intel Xeon), summing to 8.1 min.", "BLYP single point, 7 runs (spin-polarised, light settings): from 16 s (34 atoms, 32 k-points) to 2.6 min (17 atoms, 5×5×5 k-mesh) on 16 vCPUs, summing to 6.0 min.", "BLYP relaxation (17 atoms, 5×5×5 k-mesh, 6 steps): 52 s on 4 vCPUs (Intel Xeon).", "BLYP single point with band energies, 3 runs (17 atoms, 5×5×5 k-mesh): from 12 s (bands at 16 k-points) to 17 s (bands at 35 k-points) on 4 vCPUs (Intel Xeon), summing to 42 s.", "Together these used 2.2 vCPU-hours."]}}